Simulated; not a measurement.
{"material": "amorphous B₀.₈Ba₀.₂O₁.₄ on monolayer WSe₂", "family": "amorphous insulators on monolayer channels", "design": {"channel": "WSe2", "host": "B", "guest": "Ba", "share": 0.2, "nitrogen": 0}, "what": "one periodic stack of amorphous B₀.₈Ba₀.₂O₁.₄ and monolayer WSe₂, with two interfaces", "formula": "Ba12W12B48H8O88Se24", "method": "A stack is periodic, with one perfect trigonal prismatic sheet of 12 formula units between the two faces of a film of the insulator. The film was melted and quenched alone by the learned potential PET-MAD, with every mass set to 25 u, and four hydrogens on each face, which extra anions balance (two H₂O in an oxide). Restraints kept it within 21 Å, the anions apart, and each hydrogen on an anion near its face. That potential, with D3's dispersion, laid the sheet on the film and set the stack's height. Then r²SCAN+rVV10 relaxed its atoms for up to about eight steps at Γ, and r²SCAN at one other k-point lined up the sheet and the film's middle by the potentials at their atoms. The insulator's edges are medians over 6 cells of the glass alone, which PET-MAD quenched and r²SCAN relaxed. They are from PBE0 with 1/ε∞ of exact exchange, in one snapshot of PET-MAD's zero-point and 300 K vibrations. The sheet is cut from the 2H crystal, as r²SCAN+rVV10 relaxes that. Its edges are the free sheet's in HSE06, each moved as spin–orbit coupling moves r²SCAN's. The code is our DFT code, but for the crystal, the spin–orbit shifts and the glass's ε∞, which are VASP's.", "check_against_measurements": {"summary": "This method failed its check, against 20 barriers for holes by photoemission on MoS₂ and WS₂ of one or more layers. A change of insulator was 1.31 eV off (root mean square), where 0.5 was allowed and predicting no change gives 1.28. The values were 1.0 eV off, and the worst, one each of TiO₂ and ZnO, 2.5 eV. Three changes of channel on silica were 0.95 eV off, against 0.57. Six conduction edges by internal photoemission were from 0.4 eV too low to 1.4 eV too high. These figures are from before hydrogen was tethered to the anions in the melt. The channel's gap, which the barrier for electrons subtracts, is unchecked, as are the density, the permittivity and the bonds.", "properties": {}}, "caveats": ["The barriers rest on the dipoles of the film's faces, which the potential and the assumed amount of hydrogen set, and the standard errors leave that out. The potential feels no long-range field, and nothing keeps a film unpolarised. So a stack's barriers are for the film's middle, between faces whose own can differ by 2 eV. An insulator that is grown on a sheet may meet it quite differently, and its screening of the sheet's gap isn't included.", "A stack has a gap if r²SCAN gives it over 0.3 eV at its one k-point. The others are averaged in, and the mean is unsound if they are the majority.", "By our own rule, a cell is partly crystallised if its cations' strongest Bragg peak is over half a perfect crystal's. Glassy ones have 0.15 to 0.4 of it, and some lie between.", "The hybrid's gaps of these glasses can miss those of real films by about 2 eV either way. Silica's is 9.9 eV against a measured 8.9 (Afanas'ev and Stesmans, 2000).", "The quick quench leaves defects in some films, such as molecules of water, or silicon with under four anions."], "this_stack": {"electron_barrier_ev": 2.542, "hole_barrier_ev": 4.079, "r2scan_gap_at_one_k_point_ev": 2.296}, "mean_of_all_stacks": {"electron_barrier_ev": 2.662, "hole_barrier_ev": 3.962, "percent_with_a_gap": 100.0}, "partly_crystallised": false, "strongest_bragg_peak_of_the_cations": 0.156, "closest_pair_across_without_hydrogen": {"atoms": "Se–B", "angstrom": 3.22}, "hydrogens_on_no_anion": 0, "oxygens_with_two_or_more_hydrogens": 2, "quench_ps": 15.9, "structure_from_learned_potential": {"lattice_angstrom": [[11.424, 0.0, 0.0], [-5.712, 9.894, 0.0], [0.0, 0.0, 28.061]], "sites_fractional": [["W", 0.1762, 0.6655, 0.0526], ["Se", 0.8428, 0.3316, 0.9932], ["Se", 0.8432, 0.3318, 0.1111], ["W", 0.3426, 0.9981, 0.0526], ["Se", 0.0099, 0.6652, 0.9932], ["Se", 0.0092, 0.665, 0.1119], ["W", 0.1754, 0.1643, 0.0525], ["Se", 0.8433, 0.8322, 0.993], ["Se", 0.8423, 0.8315, 0.1116], ["W", 0.3429, 0.4995, 0.0525], ["Se", 0.0095, 0.1649, 0.993], ["Se", 0.01, 0.1654, 0.1115], ["W", 0.5093, 0.8323, 0.0524], ["Se", 0.1765, 0.4992, 0.9931], ["Se", 0.1761, 0.4986, 0.1117], ["W", 0.51, 0.3318, 0.0526], ["Se", 0.176, 0.998, 0.9931], ["Se", 0.1757, 0.9981, 0.1117], ["W", 0.6767, 0.665, 0.052], ["Se", 0.3421, 0.3317, 0.9942], ["Se", 0.3428, 0.3324, 0.1116], ["W", 0.8431, 0.9986, 0.0524], ["Se", 0.5094, 0.6653, 0.993], ["Se", 0.5108, 0.6663, 0.1109], ["W", 0.6755, 0.1648, 0.0524], ["Se", 0.3425, 0.8317, 0.9933], ["Se", 0.3431, 0.8316, 0.112], ["W", 0.843, 0.499, 0.0524], ["Se", 0.5091, 0.1648, 0.9932], ["Se", 0.5094, 0.1652, 0.1119], ["W", 0.0094, 0.8316, 0.0525], ["Se", 0.6766, 0.4981, 0.993], ["Se", 0.6762, 0.4989, 0.1116], ["W", 0.0101, 0.3317, 0.0522], ["Se", 0.6761, 0.9983, 0.9933], ["Se", 0.6762, 0.9988, 0.1117], ["O", 0.5988, 0.4309, 0.4065], ["O", 0.3396, 0.3013, 0.2365], ["O", 0.8317, 0.0988, 0.4202], ["B", 0.5521, 0.0489, 0.5853], ["O", 0.8706, 0.0529, 0.8285], ["B", 0.1564, 0.1646, 0.449], ["O", 0.6878, 0.0434, 0.8746], ["O", 0.2775, 0.6579, 0.6449], ["O", 0.6751, 0.8405, 0.8545], ["B", 0.5245, 0.2931, 0.4132], ["O", 0.8132, 0.2909, 0.4018], ["O", 0.0093, 0.9601, 0.3168], ["O", 0.1875, 0.0684, 0.4557], ["O", 0.2318, 0.646, 0.4429], ["O", 0.877, 0.1708, 0.2111], ["B", 0.9108, 0.4894, 0.464], ["B", 0.542, 0.8105, 0.3719], ["O", 0.417, 0.7391, 0.3919], ["B", 0.4155, 0.1719, 0.7968], ["O", 0.248, 0.9231, 0.4926], ["O", 0.3834, 0.8695, 0.8685], ["O", 0.7835, 0.4143, 0.4837], ["O", 0.0939, 0.4756, 0.6997], ["O", 0.9927, 0.1257, 0.2723], ["O", 0.8489, 0.3372, 0.6827], ["O", 0.1863, 0.6496, 0.8532], ["O", 0.5815, 0.6264, 0.8161], ["B", 0.5823, 0.6995, 0.654], ["O", 0.2052, 0.7763, 0.2651], ["Ba", 0.2897, 0.2854, 0.699], ["O", 0.7531, 0.5325, 0.2704], ["B", 0.8576, 0.2025, 0.3902], ["O", 0.6211, 0.9454, 0.3865], ["O", 0.2446, 0.455, 0.6393], ["B", 0.7013, 0.8071, 0.3098], ["O", 0.815, 0.7493, 0.827], ["O", 0.1503, 0.2582, 0.7807], ["B", 0.7652, 0.5354, 0.7045], ["O", 0.5121, 0.5262, 0.2166], ["O", 0.68, 0.4687, 0.7368], ["O", 0.527, 0.3653, 0.6425], ["O", 0.4747, 0.6272, 0.6245], ["O", 0.5024, 0.3492, 0.5578], ["B", 0.4301, 0.5748, 0.214], ["B", 0.2627, 0.0586, 0.5841], ["B", 0.4465, 0.5736, 0.8168], ["B", 0.6985, 0.7456, 0.8326], ["B", 0.1597, 0.5182, 0.6534], ["O", 0.87, 0.2815, 0.5516], ["B", 0.1189, 0.3041, 0.4402], ["O", 0.4511, 0.6676, 0.5238], ["Ba", 0.2623, 0.7544, 0.5483], ["O", 0.946, 0.4415, 0.3394], ["Ba", 0.081, 0.2622, 0.5712], ["B", 0.715, 0.9293, 0.5111], ["O", 0.6676, 0.9077, 0.4644], ["O", 0.0895, 0.7661, 0.7672], ["B", 0.6891, 0.5828, 0.3033], ["O", 0.2456, 0.9429, 0.6006], ["O", 0.7919, 0.8713, 0.7105], ["B", 0.2751, 0.872, 0.2927], ["O", 0.6873, 0.8179, 0.5366], ["B", 0.3459, 0.6453, 0.4276], ["B", 0.0164, 0.6435, 0.7782], ["B", 0.7893, 0.1763, 0.5257], ["B", 0.6834, 0.28, 0.4754], ["O", 0.7938, 0.0557, 0.5293], ["B", 0.1418, 0.5226, 0.4704], ["O", 0.975, 0.3266, 0.2738], ["O", 0.9238, 0.5243, 0.4153], ["O", 0.1677, 0.2413, 0.4079], ["O", 0.569, 0.355, 0.2258], ["O", 0.3699, 0.4275, 0.5181], ["B", 0.2254, 0.3775, 0.8002], ["O", 0.6001, 0.5817, 0.5379], ["B", 0.5867, 0.9907, 0.7485], ["B", 0.6593, 0.8314, 0.724], ["B", 0.0438, 0.0329, 0.6672], ["O", 0.7759, 0.2918, 0.861], ["B", 0.8169, 0.8426, 0.6639], ["O", 0.7095, 0.7463, 0.6377], ["O", 0.0944, 0.4048, 0.4356], ["O", 0.3587, 0.6261, 0.2102], ["O", 0.4925, 0.4167, 0.8911], ["B", 0.3456, 0.5879, 0.6355], ["O", 0.7564, 0.5986, 0.3529], ["O", 0.5646, 0.2426, 0.4523], ["O", 0.3335, 0.1793, 0.611], ["O", 0.1161, 0.0159, 0.7023], ["Ba", 0.2403, 0.8702, 0.6906], ["B", 0.7004, 0.4254, 0.2399], ["O", 0.3671, 0.4491, 0.7956], ["O", 0.3166, 0.9531, 0.3278], ["O", 0.9382, 0.5221, 0.7891], ["O", 0.4261, 0.2049, 0.386], ["O", 0.1632, 0.8339, 0.8767], ["B", 0.6286, 0.4965, 0.3643], ["O", 0.5558, 0.7255, 0.6992], ["O", 0.7911, 0.9418, 0.3046], ["B", 0.4666, 0.3868, 0.2279], ["Ba", 0.7826, 0.4347, 0.5894], ["O", 0.4725, 0.2232, 0.8355], ["O", 0.0245, 0.5299, 0.4895], ["B", 0.7086, 0.9847, 0.4248], ["O", 0.3847, 0.6386, 0.8374], ["Ba", 0.5902, 0.2111, 0.6964], ["Ba", 0.2622, 0.1838, 0.3184], ["O", 0.0361, 0.4757, 0.6262], ["O", 0.386, 0.5641, 0.4479], ["O", 0.6915, 0.1736, 0.4942], ["B", 0.9316, 0.004, 0.2985], ["O", 0.6614, 0.1156, 0.7678], ["O", 0.2121, 0.0777, 0.5406], ["Ba", 0.7098, 0.4772, 0.8304], ["B", 0.2483, 0.7848, 0.8658], ["O", 0.7207, 0.7137, 0.2869], ["B", 0.2143, 0.017, 0.4985], ["B", 0.7542, 0.9783, 0.8498], ["Ba", 0.9882, 0.7292, 0.3143], ["Ba", 0.3917, 0.9776, 0.4172], ["B", 0.5782, 0.69, 0.5323], ["B", 0.9741, 0.4209, 0.6715], ["O", 0.5847, 0.7602, 0.3371], ["O", 0.6356, 0.8982, 0.758], ["B", 0.354, 0.5389, 0.4995], ["O", 0.1008, 0.2199, 0.4801], ["Ba", 0.9181, 0.274, 0.7732], ["B", 0.489, 0.4522, 0.5372], ["B", 0.7282, 0.1688, 0.8669], ["B", 0.9473, 0.2039, 0.2525], ["O", 0.5067, 0.934, 0.5675], ["B", 0.2459, 0.5785, 0.8383], ["O", 0.4825, 0.9544, 0.7181], ["O", 0.3586, 0.1277, 0.757], ["O", 0.5558, 0.478, 0.3227], ["B", 0.4566, 0.2994, 0.6044], ["O", 0.1679, 0.4471, 0.8235], ["O", 0.9323, 0.2268, 0.3499], ["O", 0.7847, 0.3816, 0.2219], ["O", 0.2151, 0.5083, 0.5098], ["B", 0.8938, 0.4221, 0.3851], ["O", 0.5994, 0.1646, 0.6038], ["O", 0.8485, 0.5958, 0.6717], ["B", 0.9537, 0.3331, 0.3207], ["Ba", 0.0193, 0.9642, 0.7889], ["O", 0.0677, 0.1546, 0.6524], ["O", 0.9387, 0.9147, 0.6446], ["O", 0.2586, 0.0458, 0.2333], ["H", 0.2193, 0.9897, 0.2057], ["H", 0.8425, 0.231, 0.2043], ["H", 0.2915, 0.1411, 0.2237], ["H", 0.8729, 0.4269, 0.2365], ["H", 0.4549, 0.3279, 0.8758], ["H", 0.4386, 0.8294, 0.8611], ["H", 0.4596, 0.3991, 0.9235], ["H", 0.2145, 0.9224, 0.8907]]}, "structure_after_r2scan": {"lattice_angstrom": [[11.424, 0.0, 0.0], [-5.712, 9.894, 0.0], [0.0, 0.0, 28.061]], "sites_fractional": [["W", 0.177, 0.6286, 0.0463], ["Se", 0.8438, 0.2949, 0.9866], ["Se", 0.8442, 0.2954, 0.1054], ["W", 0.3441, 0.9622, 0.0461], ["Se", 0.0105, 0.6287, 0.9865], ["Se", 0.0103, 0.6286, 0.1058], ["W", 0.176, 0.1284, 0.0465], ["Se", 0.8441, 0.7958, 0.9864], ["Se", 0.8435, 0.7952, 0.1056], ["W", 0.3436, 0.4625, 0.0463], ["Se", 0.01, 0.1282, 0.9865], ["Se", 0.0098, 0.1287, 0.106], ["W", 0.5101, 0.7957, 0.0461], ["Se", 0.1773, 0.4624, 0.9865], ["Se", 0.1766, 0.4616, 0.1058], ["W", 0.5109, 0.2952, 0.0462], ["Se", 0.177, 0.9626, 0.987], ["Se", 0.177, 0.9617, 0.1057], ["W", 0.6775, 0.6288, 0.0458], ["Se", 0.3428, 0.2944, 0.9874], ["Se", 0.3439, 0.2954, 0.1058], ["W", 0.8435, 0.9621, 0.0462], ["Se", 0.5103, 0.629, 0.9865], ["Se", 0.5114, 0.6296, 0.1052], ["W", 0.6768, 0.1282, 0.0461], ["Se", 0.343, 0.7951, 0.9866], ["Se", 0.3437, 0.7954, 0.1059], ["W", 0.844, 0.4621, 0.0461], ["Se", 0.5107, 0.1286, 0.9864], ["Se", 0.5106, 0.1287, 0.1058], ["W", 0.0102, 0.795, 0.0461], ["Se", 0.6777, 0.4617, 0.9865], ["Se", 0.6772, 0.4623, 0.1056], ["W", 0.0107, 0.2951, 0.046], ["Se", 0.6769, 0.9617, 0.9866], ["Se", 0.6765, 0.9616, 0.1058], ["O", 0.6044, 0.4219, 0.4026], ["O", 0.2949, 0.2593, 0.242], ["O", 0.8276, 0.1066, 0.4243], ["B", 0.5339, 0.0616, 0.5722], ["O", 0.8975, 0.0825, 0.8287], ["B", 0.1332, 0.1671, 0.455], ["O", 0.714, 0.0714, 0.8745], ["O", 0.3011, 0.6879, 0.6474], ["O", 0.7077, 0.8699, 0.8575], ["B", 0.5173, 0.29, 0.4163], ["O", 0.8017, 0.2928, 0.4033], ["O", 0.9817, 0.9437, 0.3142], ["O", 0.1555, 0.0654, 0.4622], ["O", 0.2335, 0.6576, 0.4483], ["O", 0.8245, 0.1351, 0.2133], ["B", 0.9077, 0.5001, 0.4634], ["B", 0.5428, 0.8032, 0.3756], ["O", 0.4226, 0.7445, 0.3994], ["B", 0.443, 0.1944, 0.7973], ["O", 0.2161, 0.9186, 0.4978], ["O", 0.4186, 0.9108, 0.8665], ["O", 0.7809, 0.4259, 0.4839], ["O", 0.1107, 0.5051, 0.6995], ["O", 0.9601, 0.1109, 0.2722], ["O", 0.8689, 0.3609, 0.6778], ["O", 0.2193, 0.6938, 0.8485], ["O", 0.6125, 0.6651, 0.8123], ["B", 0.6075, 0.7327, 0.6592], ["O", 0.2072, 0.7622, 0.2828], ["Ba", 0.324, 0.318, 0.7032], ["O", 0.7147, 0.5058, 0.2591], ["B", 0.8465, 0.2043, 0.3923], ["O", 0.634, 0.9375, 0.387], ["O", 0.2681, 0.4844, 0.642], ["B", 0.6747, 0.7826, 0.3077], ["O", 0.8431, 0.7754, 0.8285], ["O", 0.1802, 0.2928, 0.7833], ["B", 0.7615, 0.544, 0.7036], ["O", 0.4664, 0.4788, 0.2147], ["O", 0.6799, 0.4748, 0.7367], ["O", 0.5396, 0.3731, 0.6421], ["O", 0.5, 0.658, 0.6298], ["O", 0.5014, 0.3577, 0.5585], ["B", 0.3979, 0.542, 0.212], ["B", 0.2588, 0.0691, 0.588], ["B", 0.4773, 0.6134, 0.8135], ["B", 0.7287, 0.7768, 0.8332], ["B", 0.1826, 0.5478, 0.6545], ["O", 0.8769, 0.2935, 0.5542], ["B", 0.107, 0.3127, 0.4449], ["O", 0.4339, 0.6714, 0.5323], ["Ba", 0.2374, 0.753, 0.5533], ["O", 0.9251, 0.4341, 0.338], ["Ba", 0.0891, 0.2781, 0.5782], ["B", 0.7058, 0.9371, 0.5159], ["O", 0.6661, 0.9129, 0.4683], ["O", 0.1046, 0.7875, 0.7676], ["B", 0.6629, 0.5564, 0.2966], ["O", 0.2457, 0.9551, 0.6048], ["O", 0.8145, 0.9053, 0.7162], ["B", 0.2641, 0.8557, 0.3125], ["O", 0.6692, 0.8261, 0.5433], ["B", 0.3461, 0.6517, 0.4342], ["B", 0.0297, 0.6643, 0.7778], ["B", 0.7937, 0.1882, 0.5285], ["B", 0.6845, 0.2902, 0.4771], ["O", 0.7871, 0.0628, 0.5343], ["B", 0.1356, 0.533, 0.4738], ["O", 0.9313, 0.3051, 0.2721], ["O", 0.9202, 0.5274, 0.4146], ["O", 0.1457, 0.2407, 0.413], ["O", 0.5206, 0.3079, 0.2264], ["O", 0.3566, 0.4324, 0.5267], ["B", 0.2557, 0.4172, 0.7991], ["O", 0.5898, 0.5906, 0.5403], ["B", 0.6083, 0.0143, 0.7524], ["B", 0.6811, 0.8568, 0.7305], ["B", 0.0661, 0.0713, 0.6766], ["O", 0.7956, 0.3167, 0.8567], ["B", 0.8413, 0.8823, 0.6693], ["O", 0.7347, 0.7909, 0.6416], ["O", 0.0886, 0.4168, 0.4386], ["O", 0.3406, 0.6074, 0.2071], ["O", 0.4904, 0.4476, 0.8836], ["B", 0.3693, 0.6174, 0.6389], ["O", 0.748, 0.5757, 0.3421], ["O", 0.5607, 0.2479, 0.4572], ["O", 0.3352, 0.1922, 0.6137], ["O", 0.1414, 0.0496, 0.7092], ["Ba", 0.2655, 0.9049, 0.6954], ["B", 0.6553, 0.3861, 0.2347], ["O", 0.3963, 0.4909, 0.7909], ["O", 0.3044, 0.9474, 0.344], ["O", 0.9493, 0.5421, 0.7871], ["O", 0.4076, 0.1978, 0.3948], ["O", 0.2003, 0.8818, 0.871], ["B", 0.6234, 0.4785, 0.3589], ["O", 0.5802, 0.7486, 0.7056], ["O", 0.7614, 0.9169, 0.3001], ["B", 0.4195, 0.3421, 0.2292], ["Ba", 0.7844, 0.4451, 0.588], ["O", 0.4882, 0.2438, 0.8376], ["O", 0.02, 0.5461, 0.4907], ["B", 0.7105, 0.9855, 0.4276], ["O", 0.4167, 0.678, 0.8352], ["Ba", 0.6138, 0.2241, 0.6933], ["Ba", 0.2364, 0.1596, 0.3267], ["O", 0.0621, 0.5066, 0.6248], ["O", 0.3799, 0.5672, 0.4559], ["O", 0.6992, 0.1878, 0.496], ["B", 0.9022, 0.9862, 0.2958], ["O", 0.6839, 0.1415, 0.7695], ["O", 0.1992, 0.085, 0.5462], ["Ba", 0.7233, 0.5003, 0.8312], ["B", 0.2834, 0.8287, 0.8618], ["O", 0.6873, 0.688, 0.2824], ["B", 0.1883, 0.0166, 0.504], ["B", 0.7825, 0.0075, 0.8511], ["Ba", 0.9621, 0.724, 0.2879], ["Ba", 0.3925, 0.9772, 0.4324], ["B", 0.5633, 0.697, 0.5383], ["B", 0.995, 0.449, 0.6693], ["O", 0.5684, 0.7396, 0.34], ["O", 0.6528, 0.92, 0.7648], ["B", 0.3407, 0.5433, 0.5069], ["O", 0.0886, 0.2327, 0.486], ["Ba", 0.9452, 0.3011, 0.7723], ["B", 0.4811, 0.4597, 0.5409], ["B", 0.7489, 0.1943, 0.864], ["B", 0.9041, 0.1799, 0.2523], ["O", 0.4816, 0.9574, 0.5466], ["B", 0.278, 0.6205, 0.8353], ["O", 0.5067, 0.9753, 0.7205], ["O", 0.3938, 0.1521, 0.7562], ["O", 0.5371, 0.4545, 0.3208], ["B", 0.461, 0.3073, 0.6053], ["O", 0.1984, 0.4886, 0.821], ["O", 0.9132, 0.2216, 0.3505], ["O", 0.7364, 0.3376, 0.2174], ["O", 0.2017, 0.5128, 0.5145], ["B", 0.8814, 0.4228, 0.3846], ["O", 0.5892, 0.1663, 0.5981], ["O", 0.841, 0.605, 0.6699], ["B", 0.926, 0.3219, 0.3195], ["Ba", 0.0568, 0.9962, 0.7979], ["O", 0.0848, 0.1942, 0.6657], ["O", 0.9643, 0.9568, 0.6508], ["O", 0.2022, 0.9973, 0.2394], ["H", 0.2594, 0.9713, 0.2227], ["H", 0.7822, 0.1885, 0.2059], ["H", 0.2359, 0.0937, 0.2306], ["H", 0.8258, 0.3832, 0.2312], ["H", 0.4564, 0.3524, 0.8759], ["H", 0.4731, 0.8688, 0.8612], ["H", 0.4552, 0.4498, 0.9148], ["H", 0.2505, 0.9632, 0.8896]]}, "definitions": "The barrier for holes is the channel's valence edge less the insulator's, and that for electrons is the insulator's conduction edge less the channel's. By our own rule, the glass's valence edge passes over one filled level for every 20 anions, which in oxides usually puts it 0.2 to 0.7 eV under the highest, and with nitrogen can put it further. Its conduction edge passes over up to as many empty levels that are spread over fewer than ten atoms.", "run_times": ["r²SCAN and HSE06 on the channel in our DFT code, 2 runs (3 to 12 atoms): 24 to 45 s each on 16 vCPUs (AMD EPYC, Intel Xeon).", "melt, quench and vibrations of the glass with PET-MAD, 6 runs (120 atoms): 1,248 to 2,331 s each on 4 vCPUs (AMD EPYC, Intel Xeon).", "r²SCAN relaxation of the glass in our DFT code, 6 runs (120 atoms): 449 to 1,392 s each on 16 vCPUs (AMD EPYC, Intel Xeon).", "levels of the glass in our DFT code, once with HSE06 and twice with dielectric-dependent PBE0, 6 runs (120 atoms): 232 to 1,377 s each on 16 vCPUs (AMD EPYC, Intel Xeon).", "melt and quench of the film with PET-MAD, 16 runs (156 atoms): 1,257 to 3,129 s each on 4 vCPUs (AMD EPYC, Intel Xeon).", "relaxation of the sheet on the film with PET-MAD and D3, 16 runs (192 atoms): 306 to 1,503 s each on 4 vCPUs (AMD EPYC, Intel Xeon).", "r²SCAN+rVV10 relaxation of the stack in our DFT code, 16 runs (192 atoms): 70 to 248 s each on 16 vCPUs (AMD EPYC, Intel Xeon)."]}